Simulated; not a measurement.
{"formula": "C13H9IN2O2", "space_group": "P-1", "property": "Bader charges", "method": {"name": "r²SCAN+rVV10, with Bader's analysis of the density", "program": "our DFT code", "known_error": "In our tests on over 100 crystals, our DFT code's and VASP's mean charges of an element differed by 0.01 e in the median, and by about 0.3 e at most, in perchlorates, where our DFT code's match a calculation with all the electrons."}, "notes": ["Sites are numbered by element in the order of the structure's list, and are given only where an element's atoms differ by 0.05 e or more.", "A Bader charge is not an oxidation state: in a salt it's usually smaller, and in an alloy it also counts how the atoms share the space.", "Our own script averages the atoms' charges, and gives any maximum of the density on a bond between two like atoms of a non-metal or metalloid to those atoms.", "The values leave out spin–orbit coupling.", "The remaining notes are on the crystal's structure and ground state.", "In a crystal of molecules, the gap in r²SCAN+rVV10 was typically 35 to 45% narrower than by G₀W₀ in our tests."], "structure": {"cell": {"a": 7.683, "b": 8.323, "c": 11.224, "alpha": 82.14, "beta": 70.78, "gamma": 61.46}, "sites": [["C", "2i", 0.0533, 0.3838, 0.2872], ["C", "2i", 0.0806, 0.2396, 0.5249], ["C", "2i", 0.0901, 0.7241, 0.5143], ["C", "2i", 0.1004, 0.1612, 0.6464], ["C", "2i", 0.1037, 0.653, 0.632], ["C", "2i", 0.2235, 0.3502, 0.3242], ["C", "2i", 0.2367, 0.2785, 0.4414], ["C", "2i", 0.241, 0.0728, 0.81], ["C", "2i", 0.2491, 0.9005, 0.83], ["C", "2i", 0.2513, 0.1572, 0.9057], ["C", "2i", 0.2642, 0.0724, 0.0201], ["C", "2i", 0.2654, 0.8184, 0.9447], ["C", "2i", 0.2734, 0.9005, 0.0409], ["H", "2i", -0.0037, 0.1018, 0.6958], ["H", "2i", 0.0404, 0.442, 0.1963], ["H", "2i", 0.2387, 0.6206, 0.6599], ["H", "2i", 0.2459, 0.8305, 0.7569], ["H", "2i", 0.2482, 0.2899, 0.8894], ["H", "2i", 0.2718, 0.139, 0.0934], ["H", "2i", 0.2914, 0.8292, 0.1276], ["H", "2i", 0.3434, 0.3827, 0.2621], ["H", "2i", 0.3683, 0.2504, 0.4719], ["O", "2i", 0.2711, 0.5723, 0.0696], ["O", "2i", 0.2806, 0.5617, 0.8758], ["N", "2i", 0.2283, 0.1618, 0.6961], ["N", "2i", 0.2735, 0.6383, 0.9647], ["I", "2i", 0.3465, 0.761, 0.3976]], "relaxed_in": "r²SCAN+rVV10", "starting_structure": "a measured one from the Crystallography Open Database"}, "values": {"mean_charges_e": {"C": 0.08, "H": 0.08, "O": -0.5, "N": -0.46, "I": 0.13}, "charges_of_unlike_sites_e": {"C1": -0.03, "C2": 0.02, "C3": -0.27, "C4": 0.72, "C5": 0.0, "C6": -0.02, "C7": -0.02, "C8": 0.43, "C9": 0.0, "C10": -0.04, "C11": -0.01, "C12": 0.22, "C13": 0.0, "H1": 0.06, "H2": 0.08, "H3": 0.08, "H4": 0.1, "H5": 0.11, "H6": 0.08, "H7": 0.11, "H8": 0.07, "H9": 0.08, "N1": -1.28, "N2": 0.37}, "mean_basin_volumes_Å3": {"C": 10.6, "H": 6.3, "O": 16.8, "N": 11.5, "I": 44.9}}, "ground_state": {"method": "r²SCAN+rVV10", "program": "our DFT code", "energy_above_hull_meV_per_atom": 405, "magnetic_order": "none"}, "run_times": {"this_property": ["Our DFT code, r²SCAN+rVV10 single point with Bader charges (54 atoms, 75 k-points): 38 s on 16 vCPUs (AMD EPYC)."]}}